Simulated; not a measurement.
{"formula": "Tm5Mg24", "space_group": "I-43m", "property": "optical response and colour of a metal", "method": {"name": "r²SCAN", "program": "our DFT code", "known_error": "In our tests on 21 metals, its reflectance near 633 nm missed the measured one by 4 percentage points in the median, but by 19 to 28 in copper, TiN and AuAl₂, and in an earlier test by 38 in VN."}, "notes": ["The spectrum is that of independent particles, without local fields or spin–orbit coupling. The free electrons' damping isn't calculated, but taken as 0.1 eV. The transitions between bands are smeared by 0.1 eV, and their lifetimes, which would smooth peaks and dips, are left out.", "A reflectance is a flat surface's at normal incidence, and the colour is that of its mirror reflection in daylight. They and ε are means over polarisations. The film is free-standing and has that mean ε, and the sunlight is AM1.5G. The sphere is far smaller than the wavelength, and a value for a range is a mean over photon energy. The dip is the lowest clear local minimum from 390 to 750 nm, and its place is only rough.", "The 4f electrons of Tm are held in the core, so every transition from or to them is missing.", "The lowest plasmon is taken as the first energy at which ε₁ rises through zero with an ε₂ under 2, or under 5 if that zero is sharp. The strongest peak of energy loss can lie far higher. Over 8 eV ε₁ often grazes zero, so the plasmon can be many eV wide, and another zero could have counted. Its energy hasn't been tested against measurement.", "The remaining notes are on the crystal's structure and ground state.", "Tm is calculated as trivalent, with its 4f electrons held in the core, so their moment and levels are left out. Its PAW file is pslibrary's, regenerated with an added f projector that was set by agreement with VASP."], "values": {"unscreened_plasma_energy_of_free_electrons_eV": 2.95, "lowest_plasmon_eV": 11.38, "interband_onset_eV": null, "reflectance_percent": {"450 nm": 71, "550 nm": 71, "633 nm": 77, "650 nm": 77}, "permittivity_at_633_nm": {"ε1": -19, "ε2": 16}, "dip_in_reflectance": {"wavelength_nm": 510, "reflectance_percent": 68}, "interband_ε2": {"0.5 eV": 140, "0.75 eV": 83, "1 eV": 42, "1.25 eV": 34, "1.5 eV": 27, "2 eV": 15, "3 eV": 7.8, "5 eV": 2.7}, "plasmonic_quality_−ε1/ε2_at_633_nm": 1.2, "colour_CIELAB": {"L*": 88, "a*": 4, "b*": 1, "C*": 4}, "sunlight_absorbed_by_an_opaque_piece_percent": 25, "daylight_through_a_10_nm_film_percent": 26, "absorption_of_a_small_sphere_in_water_um2_per_um3": {"400 to 700 nm": 14, "700 to 1350 nm": 3.3}, "mean_interband_ε2_from_800_to_2500_nm": 58}, "structure": {"cell": {"a": 11.168}, "sites": [["Tm", "2a", 0, 0, 0], ["Tm", "8c", 0.186, 0.186, 0.186], ["Mg", "24g", 0.0903, 0.0903, 0.719], ["Mg", "24g", 0.1437, 0.1437, 0.4668]], "relaxed_in": "r²SCAN", "starting_structure": "a measured one from the Crystallography Open Database"}, "ground_state": {"method": "r²SCAN", "program": "our DFT code", "energy_above_hull_meV_per_atom": 0, "magnetic_order_without_4f_moments": "none"}, "notes_on_the_results": {"notes": ["With the transitions between bands, the lowest plasmon lies at 11.38 eV, where the mean ε₁ rises through zero and ε₂, with the free electrons' part, is 0.14.", "The mean ε₂ of the transitions between bands is already over 1 at 0.3 eV, the lowest energy that is looked at, so no onset is given. A clear window, in which it stays under 1 just above the plasmon, is looked for only where the plasmon lies under 5 eV.", "The absorption of a small sphere of it in water has no strong, clear peak between 0.5 and 5 eV, but rises to 201 μm² per μm³ by 5 eV. The sphere's plasmon needs ε₁ near −3.5 and a small ε₂."]}, "run_times": {"this_property": ["Our DFT code, r²SCAN single point with independent-particle optics (29 atoms, 5×5×5 k-mesh, 369 bands, k·p interpolation between the k-points): 93 s on 16 vCPUs (AMD EPYC)."]}}